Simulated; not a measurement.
{"formula": "K2USnTe4", "space_group": "P2/m", "property": "Mössbauer parameters", "of": {"nucleus": "119Sn"}, "method": {"name": "r²SCAN+rVV10", "program": "dft", "known_error": "In our tests its isomer shifts missed 27 measured ones by 0.12 mm/s on average, and its splittings were typically a quarter off, and too large for tin(II)."}, "notes": ["The parameters are for atoms at rest. Velocities are for the γ ray of 23.87 keV. The splitting has the sign of eQVzz, for the excited level's tabulated quadrupole moment Q of −132 mb (Stone, IAEA, INDC(NDS)-0833, 2021).", "The hyperfine field rests on the calculated magnetic order, leaves out its orbital and dipolar parts, and isn't given as a value. At Sb in Pd₂MnSb it was 15% too large (Phys. Rev. C 13, OSTI 7362589).", "The isomer shift is against CaSnO₃ or SnO₂, from the density at the nucleus by a straight line that is fitted to the measured shifts of 27 sites. How well it ranks similar crystals hasn't been tested.", "Spin–orbit coupling is left out, which can move the gradients at and beside U, Sn and Te. In our tests it moved some heavy elements' by next to nothing, and Bi's in Bi₂Se₃ by over half.", "The gradients are those of the magnetic state, whose order, uneven filling of the orbitals or slight distortion can give a site a gradient or an asymmetry that the structure's symmetry forbids.", "The remaining notes are on the crystal's structure and ground state.", "A partly filled 5f shell has several states in r²SCAN, and a calculation can end in one that is up to 0.1 eV per atom above the lowest, with another gap and another ranking of the magnetic orders.", "The ground state's moments on uranium are the spins alone, without the orbital moments that spin–orbit coupling brings. The real moments on uranium, and their order, may be quite different, or they may vanish.", "With moments on an open 5f shell, the gap in r²SCAN+rVV10 was typically one to two thirds of HSE06's in our tests, both without spin–orbit coupling, which may narrow them.", "With spin–orbit coupling a gap in r²SCAN+rVV10 is usually too narrow, so it needn't be nearer the real one than the gap without.", "r²SCAN+rVV10 can choose the wrong magnetic order, or give one to a crystal that really has none."], "values": {"sites": {"Sn": {"isomer_shift_mm_per_s": 3.67, "quadrupole_splitting_mm_per_s": -0.21, "Vzz_1e21_V_per_m2": 2.43, "asymmetry": 0.48, "Vzz_axis": "along a", "contact_hyperfine_field_T": null}}}, "structure": {"cell": {"a": 7.977, "b": 4.559, "c": 8.359, "beta": 107.72}, "sites": [["K", "1a", 0, 0, 0], ["K", "1e", 0.5, 0.5, 0], ["U", "1f", 0, 0.5, 0.5], ["Sn", "1g", 0.5, 0, 0.5], ["Te", "2m", 0.2304, 0, 0.7107], ["Te", "2n", 0.2497, 0.5, 0.2899]], "relaxed_in": "r²SCAN+rVV10", "starting_structure": "a calculated one from the Alexandria database"}, "ground_state": {"method": "r²SCAN+rVV10", "program": "dft", "energy_above_hull_meV_per_atom": 1, "magnetic_order": "antiferromagnetic"}, "notes_on_the_results": {"notes": ["At Sn the calculation gives a contact hyperfine field of zero.", "By Löwdin's projections, Sn's valence shell holds 1.91 s and 1.85 p electrons, of which the p orbital along the axis of Vzz holds 0.59 electrons, and the two across it 0.63 each on average. These counts move charge from anions to cations, so they compare only between sites with like neighbours, and to about 0.03 electron. In our tests an imbalance of under 0.2 electron followed the gradient poorly. In a few test crystals an s electron was worth about +3.6 mm/s of shift, and a p electron −0.4."]}, "run_times": {"this_property": ["r²SCAN+rVV10 single point with electric field gradients (16 atoms, 64 k-points, spin-polarised): 4.5 min on 16 vCPUs (Intel Xeon).", "r²SCAN+rVV10 single point (16 atoms, 64 k-points, spin-polarised): 4.1 min on 16 vCPUs (Intel Xeon).", "Together these used 2.3 vCPU-hours."]}}